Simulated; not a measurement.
{"material": "amorphous Al₀.₇Y₀.₃O₁.₅ on monolayer MoTe₂", "family": "amorphous insulators on monolayer channels", "design": {"channel": "MoTe2", "host": "Al", "guest": "Y", "share": 0.3, "nitrogen": 0}, "what": "one periodic stack of amorphous Al₀.₇Y₀.₃O₁.₅ and monolayer MoTe₂, with two interfaces", "formula": "Al45Mo12Y19H8O100Te24", "method": "A stack is periodic, with one perfect trigonal prismatic sheet of 12 formula units between the two faces of a film of the insulator. The film was melted and quenched alone by the learned potential PET-MAD, with every mass set to 25 u, and four hydrogens on each face, which extra anions balance (two H₂O in an oxide). Restraints kept it within 21 Å, the anions apart, and each hydrogen on an anion near its face. That potential, with D3's dispersion, laid the sheet on the film and set the stack's height. Then r²SCAN+rVV10 relaxed its atoms for up to about eight steps at Γ, and r²SCAN at one other k-point lined up the sheet and the film's middle by the potentials at their atoms. The insulator's edges are medians over 6 cells of the glass alone, which PET-MAD quenched and r²SCAN relaxed. They are from PBE0 with 1/ε∞ of exact exchange, in one snapshot of PET-MAD's zero-point and 300 K vibrations. The sheet is cut from the 2H crystal, as r²SCAN+rVV10 relaxes that. Its edges are the free sheet's in HSE06, each moved as spin–orbit coupling moves r²SCAN's. The code is our DFT code, but for the crystal, the spin–orbit shifts and the glass's ε∞, which are VASP's.", "check_against_measurements": {"summary": "This method failed its check, against 20 barriers for holes by photoemission on MoS₂ and WS₂ of one or more layers. A change of insulator was 1.31 eV off (root mean square), where 0.5 was allowed and predicting no change gives 1.28. The values were 1.0 eV off, and the worst, one each of TiO₂ and ZnO, 2.5 eV. Three changes of channel on silica were 0.95 eV off, against 0.57. Six conduction edges by internal photoemission were from 0.4 eV too low to 1.4 eV too high. These figures are from before hydrogen was tethered to the anions in the melt. The channel's gap, which the barrier for electrons subtracts, is unchecked, as are the density, the permittivity and the bonds.", "properties": {}}, "caveats": ["The barriers rest on the dipoles of the film's faces, which the potential and the assumed amount of hydrogen set, and the standard errors leave that out. The potential feels no long-range field, and nothing keeps a film unpolarised. So a stack's barriers are for the film's middle, between faces whose own can differ by 2 eV. An insulator that is grown on a sheet may meet it quite differently, and its screening of the sheet's gap isn't included.", "A stack has a gap if r²SCAN gives it over 0.3 eV at its one k-point. The others are averaged in, and the mean is unsound if they are the majority.", "By our own rule, a cell is partly crystallised if its cations' strongest Bragg peak is over half a perfect crystal's. Glassy ones have 0.15 to 0.4 of it, and some lie between.", "The hybrid's gaps of these glasses can miss those of real films by about 2 eV either way. Silica's is 9.9 eV against a measured 8.9 (Afanas'ev and Stesmans, 2000).", "The quick quench leaves defects in some films, such as molecules of water, or silicon with under four anions."], "this_stack": {"electron_barrier_ev": 2.099, "hole_barrier_ev": 3.099, "r2scan_gap_at_one_k_point_ev": 1.509}, "mean_of_all_stacks": {"electron_barrier_ev": 2.07, "hole_barrier_ev": 3.133, "percent_with_a_gap": 100.0}, "partly_crystallised": false, "strongest_bragg_peak_of_the_cations": 0.175, "closest_pair_across_without_hydrogen": {"atoms": "Te–O", "angstrom": 3.19}, "hydrogens_on_no_anion": 0, "oxygens_with_two_or_more_hydrogens": 1, "quench_ps": 14.7, "structure_from_learned_potential": {"lattice_angstrom": [[12.271, 0.0, 0.0], [-6.135, 10.627, 0.0], [0.0, 0.0, 26.551]], "sites_fractional": [["Mo", 0.1506, 0.6564, 0.0604], ["Te", 0.8159, 0.3226, 0.9916], ["Te", 0.8178, 0.33, 0.124], ["Mo", 0.3168, 0.9884, 0.062], ["Te", 0.9872, 0.6594, 0.9908], ["Te", 0.983, 0.6569, 0.127], ["Mo", 0.1528, 0.1584, 0.0605], ["Te", 0.8184, 0.8243, 0.9924], ["Te", 0.8169, 0.8228, 0.1273], ["Mo", 0.317, 0.4902, 0.0597], ["Te", 0.985, 0.1593, 0.994], ["Te", 0.9847, 0.1595, 0.1275], ["Mo", 0.4855, 0.8248, 0.0609], ["Te", 0.1508, 0.4918, 0.9917], ["Te", 0.1516, 0.4906, 0.1282], ["Mo", 0.4849, 0.3243, 0.0599], ["Te", 0.1536, 0.9911, 0.9932], ["Te", 0.15, 0.9907, 0.1284], ["Mo", 0.6507, 0.6566, 0.0594], ["Te", 0.3179, 0.3234, 0.9915], ["Te", 0.3192, 0.3251, 0.1275], ["Mo", 0.817, 0.9908, 0.0606], ["Te", 0.4838, 0.6579, 0.9926], ["Te", 0.4846, 0.6563, 0.1274], ["Mo", 0.6508, 0.1555, 0.0605], ["Te", 0.3177, 0.8231, 0.9939], ["Te", 0.3177, 0.8218, 0.1288], ["Mo", 0.818, 0.4944, 0.0575], ["Te", 0.4822, 0.1521, 0.9948], ["Te", 0.4857, 0.1582, 0.1283], ["Mo", 0.9851, 0.8243, 0.06], ["Te", 0.6495, 0.4901, 0.9906], ["Te", 0.6523, 0.4913, 0.1267], ["Mo", 0.9856, 0.327, 0.0596], ["Te", 0.6508, 0.9901, 0.9923], ["Te", 0.6521, 0.9914, 0.1288], ["O", 0.0482, 0.2109, 0.789], ["Y", 0.9014, 0.7776, 0.695], ["O", 0.7869, 0.9092, 0.6168], ["O", 0.5441, 0.783, 0.7464], ["O", 0.4239, 0.3569, 0.5709], ["O", 0.9252, 0.6004, 0.5137], ["Al", 0.315, 0.8214, 0.8602], ["O", 0.9121, 0.8792, 0.4258], ["O", 0.7338, 0.8252, 0.3259], ["O", 0.046, 0.3893, 0.6307], ["Y", 0.0697, 0.1102, 0.7202], ["Al", 0.7583, 0.5023, 0.5046], ["Y", 0.5301, 0.9881, 0.5775], ["O", 0.3481, 0.9347, 0.6965], ["O", 0.503, 0.5018, 0.7335], ["O", 0.912, 0.38, 0.4312], ["Al", 0.0505, 0.4583, 0.4671], ["Y", 0.8583, 0.897, 0.8104], ["O", 0.2304, 0.6866, 0.7633], ["Al", 0.0353, 0.5446, 0.8571], ["Al", 0.9152, 0.2949, 0.6697], ["Y", 0.6798, 0.7188, 0.5827], ["O", 0.4536, 0.1094, 0.5476], ["O", 0.9877, 0.3517, 0.5209], ["Y", 0.5718, 0.5567, 0.8121], ["O", 0.5298, 0.392, 0.4308], ["O", 0.0756, 0.1324, 0.4333], ["O", 0.4279, 0.5821, 0.5411], ["O", 0.7087, 0.9786, 0.8116], ["Al", 0.8989, 0.6389, 0.3871], ["O", 0.1547, 0.8018, 0.6206], ["Al", 0.8303, 0.7638, 0.3005], ["O", 0.1324, 0.869, 0.5131], ["Al", 0.1697, 0.9704, 0.8294], ["O", 0.1017, 0.5808, 0.5672], ["Al", 0.7369, 0.701, 0.4608], ["Al", 0.0981, 0.4359, 0.5708], ["O", 0.1035, 0.9726, 0.6617], ["O", 0.2549, 0.5295, 0.2761], ["O", 0.4269, 0.7801, 0.837], ["Al", 0.5146, 0.0266, 0.6855], ["Al", 0.7217, 0.4719, 0.304], ["O", 0.3843, 0.1737, 0.3484], ["O", 0.7652, 0.085, 0.5574], ["O", 0.3924, 0.9642, 0.8918], ["O", 0.8781, 0.9459, 0.7308], ["O", 0.7049, 0.7121, 0.6766], ["O", 0.0905, 0.8035, 0.7263], ["O", 0.6194, 0.6557, 0.4119], ["O", 0.8293, 0.2304, 0.228], ["O", 0.1421, 0.6286, 0.4639], ["Y", 0.3086, 0.0599, 0.4976], ["Al", 0.6023, 0.75, 0.3655], ["O", 0.6937, 0.3361, 0.4835], ["O", 0.8724, 0.2794, 0.3341], ["Al", 0.1703, 0.4652, 0.68], ["Al", 0.0622, 0.7153, 0.4854], ["O", 0.8265, 0.2468, 0.7979], ["Y", 0.5594, 0.2982, 0.6013], ["O", 0.1591, 0.4138, 0.4499], ["O", 0.6612, 0.2725, 0.3852], ["O", 0.8342, 0.7206, 0.7746], ["O", 0.7131, 0.5203, 0.8418], ["O", 0.1368, 0.3107, 0.3541], ["O", 0.2129, 0.3933, 0.5587], ["O", 0.9481, 0.1427, 0.2755], ["Al", 0.2196, 0.7081, 0.6009], ["O", 0.8892, 0.9075, 0.2643], ["O", 0.2012, 0.9935, 0.3977], ["O", 0.6272, 0.4269, 0.6699], ["Al", 0.1922, 0.8923, 0.6778], ["Y", 0.9164, 0.5717, 0.6015], ["Y", 0.1044, 0.229, 0.506], ["Al", 0.5036, 0.9004, 0.437], ["Al", 0.6856, 0.102, 0.7902], ["O", 0.4869, 0.6105, 0.336], ["Y", 0.3741, 0.7471, 0.7075], ["O", 0.2411, 0.6225, 0.6505], ["O", 0.0309, 0.8866, 0.8688], ["O", 0.7731, 0.4437, 0.7637], ["Al", 0.5209, 0.4946, 0.3794], ["Al", 0.3639, 0.4551, 0.5967], ["Al", 0.988, 0.3129, 0.7849], ["Y", 0.4438, 0.4377, 0.4959], ["O", 0.2852, 0.2265, 0.4827], ["Al", 0.8272, 0.3613, 0.3769], ["O", 0.51, 0.5639, 0.627], ["O", 0.2688, 0.2643, 0.7415], ["O", 0.7358, 0.4426, 0.5692], ["Al", 0.9828, 0.2219, 0.3357], ["O", 0.5509, 0.1315, 0.6368], ["Al", 0.9182, 0.0251, 0.4238], ["Al", 0.3649, 0.0296, 0.3818], ["Y", 0.256, 0.2123, 0.397], ["O", 0.6343, 0.0584, 0.7283], ["O", 0.4957, 0.0544, 0.3389], ["Al", 0.4475, 0.1067, 0.8608], ["Al", 0.7163, 0.9501, 0.5095], ["O", 0.8831, 0.7408, 0.5977], ["O", 0.7934, 0.5997, 0.4362], ["Y", 0.7887, 0.2175, 0.4922], ["Al", 0.3424, 0.4175, 0.718], ["O", 0.8846, 0.1397, 0.6581], ["O", 0.3539, 0.8774, 0.4115], ["Y", 0.2296, 0.2441, 0.82], ["O", 0.8954, 0.4503, 0.8868], ["Al", 0.7538, 0.206, 0.2852], ["O", 0.0973, 0.0243, 0.7878], ["O", 0.58, 0.8803, 0.3836], ["O", 0.2714, 0.6064, 0.3753], ["O", 0.0083, 0.0824, 0.566], ["O", 0.1931, 0.6619, 0.8735], ["O", 0.2816, 0.518, 0.7343], ["Al", 0.2791, 0.7072, 0.4256], ["O", 0.767, 0.6147, 0.2767], ["Y", 0.041, 0.9113, 0.5818], ["Al", 0.8374, 0.5897, 0.7969], ["O", 0.6072, 0.0063, 0.4808], ["O", 0.3525, 0.7888, 0.5623], ["O", 0.5439, 0.2637, 0.8867], ["Al", 0.4346, 0.7243, 0.5302], ["Y", 0.7314, 0.344, 0.8418], ["O", 0.5758, 0.4157, 0.3341], ["O", 0.8438, 0.0719, 0.4683], ["Al", 0.5758, 0.8267, 0.8109], ["O", 0.4462, 0.1238, 0.4374], ["Al", 0.0409, 0.8755, 0.3984], ["Y", 0.2783, 0.5726, 0.8154], ["O", 0.2739, 0.4024, 0.6563], ["O", 0.4147, 0.7452, 0.4642], ["O", 0.9952, 0.6307, 0.8115], ["Al", 0.1286, 0.74, 0.7761], ["O", 0.9589, 0.0451, 0.8784], ["O", 0.7494, 0.8242, 0.4999], ["O", 0.8114, 0.3494, 0.6624], ["O", 0.8809, 0.5945, 0.6798], ["O", 0.3066, 0.1146, 0.8459], ["O", 0.8953, 0.0659, 0.3617], ["Al", 0.5426, 0.9424, 0.3256], ["Al", 0.5451, 0.2402, 0.3342], ["O", 0.6617, 0.5785, 0.5109], ["O", 0.3601, 0.427, 0.4015], ["Al", 0.5764, 0.2807, 0.4379], ["Al", 0.5932, 0.5519, 0.6783], ["Al", 0.8192, 0.9894, 0.3033], ["O", 0.3657, 0.4497, 0.8319], ["O", 0.6755, 0.3001, 0.2881], ["O", 0.5781, 0.1355, 0.8221], ["O", 0.8492, 0.5031, 0.3489], ["O", 0.2222, 0.8639, 0.8186], ["Y", 0.702, 0.9132, 0.6927], ["Al", 0.3656, 0.642, 0.315], ["Al", 0.8725, 0.066, 0.5992], ["O", 0.6522, 0.748, 0.8342], ["O", 0.4394, 0.7994, 0.3005], ["Al", 0.2289, 0.4458, 0.3906], ["O", 0.5254, 0.9002, 0.6535], ["O", 0.0413, 0.7384, 0.4202], ["O", 0.0771, 0.4429, 0.8248], ["O", 0.0259, 0.3631, 0.7205], ["O", 0.6956, 0.038, 0.2964], ["O", 0.5854, 0.8409, 0.5494], ["Al", 0.7676, 0.4412, 0.6979], ["O", 0.9411, 0.7728, 0.3457], ["H", 0.8592, 0.3096, 0.211], ["H", 0.9594, 0.9518, 0.2419], ["H", 0.926, 0.1815, 0.2475], ["H", 0.2775, 0.4817, 0.2543], ["H", 0.5123, 0.3063, 0.9069], ["H", 0.0219, 0.8162, 0.8881], ["H", 0.9889, 0.9939, 0.8954], ["H", 0.9209, 0.0738, 0.903]]}, "structure_after_r2scan": {"lattice_angstrom": [[12.271, 0.0, 0.0], [-6.135, 10.627, 0.0], [0.0, 0.0, 26.551]], "sites_fractional": [["Mo", 0.0922, 0.6406, 0.0585], ["Te", 0.758, 0.308, 0.99], ["Te", 0.7586, 0.3136, 0.123], ["Mo", 0.2573, 0.9743, 0.0605], ["Te", 0.9285, 0.6456, 0.9894], ["Te", 0.9249, 0.6418, 0.1254], ["Mo", 0.0945, 0.1431, 0.0587], ["Te", 0.7603, 0.8103, 0.9902], ["Te", 0.758, 0.8086, 0.1258], ["Mo", 0.2581, 0.4764, 0.058], ["Te", 0.9261, 0.1435, 0.9918], ["Te", 0.9264, 0.1434, 0.125], ["Mo", 0.428, 0.8115, 0.0584], ["Te", 0.0931, 0.4768, 0.9893], ["Te", 0.0926, 0.4755, 0.1267], ["Mo", 0.4275, 0.3111, 0.0587], ["Te", 0.0947, 0.9764, 0.9919], ["Te", 0.0908, 0.9761, 0.1275], ["Mo", 0.5924, 0.6422, 0.0574], ["Te", 0.2601, 0.3096, 0.9905], ["Te", 0.2606, 0.3111, 0.1261], ["Mo", 0.7572, 0.9751, 0.0583], ["Te", 0.4251, 0.6438, 0.9901], ["Te", 0.4266, 0.6429, 0.1255], ["Mo", 0.5919, 0.14, 0.0585], ["Te", 0.2585, 0.8096, 0.9921], ["Te", 0.2593, 0.8068, 0.1269], ["Mo", 0.7586, 0.4791, 0.0561], ["Te", 0.4222, 0.1388, 0.9931], ["Te", 0.4271, 0.1434, 0.1268], ["Mo", 0.9266, 0.8105, 0.0586], ["Te", 0.5909, 0.4765, 0.9891], ["Te", 0.5945, 0.4782, 0.1257], ["Mo", 0.928, 0.3127, 0.0576], ["Te", 0.5926, 0.976, 0.9893], ["Te", 0.5934, 0.9763, 0.1271], ["O", 0.0523, 0.2079, 0.7869], ["Y", 0.9129, 0.7794, 0.6957], ["O", 0.8014, 0.9121, 0.6185], ["O", 0.5556, 0.7801, 0.748], ["O", 0.4381, 0.3593, 0.5726], ["O", 0.9383, 0.6031, 0.514], ["Al", 0.3252, 0.8211, 0.8604], ["O", 0.9339, 0.8942, 0.4249], ["O", 0.7466, 0.8316, 0.3262], ["O", 0.0587, 0.3938, 0.6311], ["Y", 0.0779, 0.1129, 0.7186], ["Al", 0.7706, 0.5047, 0.5062], ["Y", 0.5458, 0.9909, 0.5789], ["O", 0.3576, 0.9327, 0.6963], ["O", 0.5135, 0.5011, 0.7345], ["O", 0.9226, 0.3835, 0.4326], ["Al", 0.0623, 0.4634, 0.4684], ["Y", 0.874, 0.8997, 0.8113], ["O", 0.2402, 0.6849, 0.7639], ["Al", 0.0457, 0.5429, 0.8582], ["Al", 0.9289, 0.2986, 0.6704], ["Y", 0.6912, 0.7208, 0.5848], ["O", 0.4732, 0.1138, 0.547], ["O", 1.0, 0.3538, 0.5217], ["Y", 0.5816, 0.5566, 0.8138], ["O", 0.5349, 0.3918, 0.432], ["O", 0.0931, 0.1462, 0.4316], ["O", 0.4388, 0.5851, 0.5424], ["O", 0.7225, 0.979, 0.8117], ["Al", 0.9073, 0.6443, 0.3882], ["O", 0.1618, 0.7971, 0.6211], ["Al", 0.8422, 0.7696, 0.3002], ["O", 0.1441, 0.8718, 0.5141], ["Al", 0.1804, 0.9703, 0.827], ["O", 0.1187, 0.5833, 0.566], ["Al", 0.7389, 0.6947, 0.4636], ["Al", 0.1126, 0.4377, 0.5712], ["O", 0.114, 0.9713, 0.6613], ["O", 0.2691, 0.5378, 0.2755], ["O", 0.4385, 0.7807, 0.8375], ["Al", 0.5249, 0.0254, 0.6863], ["Al", 0.7324, 0.4769, 0.3045], ["O", 0.3981, 0.1776, 0.3485], ["O", 0.7784, 0.0873, 0.559], ["O", 0.401, 0.9626, 0.8929], ["O", 0.8893, 0.9446, 0.7314], ["O", 0.7156, 0.7129, 0.6772], ["O", 0.1004, 0.8018, 0.7267], ["O", 0.6289, 0.658, 0.4129], ["O", 0.8418, 0.242, 0.2271], ["O", 0.1547, 0.6342, 0.4636], ["Y", 0.3226, 0.0617, 0.4996], ["Al", 0.6157, 0.7546, 0.366], ["O", 0.7034, 0.3386, 0.4852], ["O", 0.8814, 0.2858, 0.3341], ["Al", 0.1826, 0.4686, 0.6809], ["Al", 0.074, 0.7196, 0.4854], ["O", 0.8361, 0.2477, 0.7981], ["Y", 0.5751, 0.2998, 0.602], ["O", 0.1725, 0.421, 0.4513], ["O", 0.6724, 0.2777, 0.3865], ["O", 0.846, 0.7214, 0.7752], ["O", 0.7235, 0.5199, 0.8426], ["O", 0.1455, 0.3218, 0.3538], ["O", 0.2259, 0.3928, 0.5593], ["O", 0.9595, 0.1506, 0.2752], ["Al", 0.2335, 0.7099, 0.6009], ["O", 0.9026, 0.9145, 0.2646], ["O", 0.2153, 0.9969, 0.397], ["O", 0.6386, 0.4283, 0.6702], ["Al", 0.2013, 0.89, 0.678], ["Y", 0.9333, 0.5778, 0.602], ["Y", 0.1137, 0.2302, 0.5061], ["Al", 0.5178, 0.9049, 0.4375], ["Al", 0.6964, 0.1016, 0.7911], ["O", 0.5004, 0.6156, 0.3364], ["Y", 0.3863, 0.7477, 0.7091], ["O", 0.255, 0.6252, 0.6509], ["O", 0.0356, 0.8826, 0.8635], ["O", 0.7825, 0.4444, 0.7639], ["Al", 0.5303, 0.4984, 0.3797], ["Al", 0.3752, 0.4553, 0.5986], ["Al", 0.9975, 0.3143, 0.7851], ["Y", 0.4507, 0.4374, 0.498], ["O", 0.2959, 0.2267, 0.4853], ["Al", 0.838, 0.3667, 0.3781], ["O", 0.5208, 0.5663, 0.6285], ["O", 0.2753, 0.2638, 0.7413], ["O", 0.7525, 0.4461, 0.5706], ["Al", 0.9935, 0.2306, 0.3351], ["O", 0.5619, 0.1312, 0.6379], ["Al", 0.9361, 0.0366, 0.4229], ["Al", 0.3784, 0.0335, 0.3821], ["Y", 0.2767, 0.2186, 0.3993], ["O", 0.6428, 0.0548, 0.7297], ["O", 0.5098, 0.0588, 0.3399], ["Al", 0.4565, 0.1054, 0.8616], ["Al", 0.733, 0.9535, 0.5101], ["O", 0.8928, 0.7416, 0.598], ["O", 0.8028, 0.6022, 0.4381], ["Y", 0.8002, 0.2205, 0.4937], ["Al", 0.3525, 0.418, 0.7196], ["O", 0.9055, 0.145, 0.6599], ["O", 0.3679, 0.8824, 0.4124], ["Y", 0.2319, 0.2391, 0.8201], ["O", 0.9055, 0.4482, 0.8878], ["Al", 0.7658, 0.2134, 0.2842], ["O", 0.1105, 0.0266, 0.7853], ["O", 0.5938, 0.8852, 0.3839], ["O", 0.2862, 0.6126, 0.3755], ["O", 0.0197, 0.0847, 0.5663], ["O", 0.2033, 0.6617, 0.874], ["O", 0.2939, 0.5202, 0.7351], ["Al", 0.2931, 0.7124, 0.426], ["O", 0.7777, 0.6195, 0.2771], ["Y", 0.0487, 0.9131, 0.5818], ["Al", 0.8474, 0.5894, 0.7975], ["O", 0.6245, 0.0103, 0.4807], ["O", 0.3674, 0.7943, 0.5632], ["O", 0.5543, 0.2606, 0.8883], ["Al", 0.448, 0.7282, 0.531], ["Y", 0.7404, 0.3435, 0.8431], ["O", 0.5879, 0.4215, 0.3358], ["O", 0.8629, 0.0789, 0.4701], ["Al", 0.5887, 0.8269, 0.8123], ["O", 0.4559, 0.1287, 0.438], ["Al", 0.0553, 0.8809, 0.3974], ["Y", 0.2894, 0.5726, 0.8169], ["O", 0.2844, 0.4036, 0.6575], ["O", 0.4281, 0.75, 0.465], ["O", 0.0048, 0.6282, 0.8121], ["Al", 0.1382, 0.7377, 0.7765], ["O", 0.0103, 0.0737, 0.8765], ["O", 0.7629, 0.8251, 0.5003], ["O", 0.8208, 0.3476, 0.6631], ["O", 0.8922, 0.5952, 0.6797], ["O", 0.3157, 0.1136, 0.8454], ["O", 0.907, 0.0745, 0.3612], ["Al", 0.5574, 0.9483, 0.3256], ["Al", 0.5583, 0.2447, 0.3349], ["O", 0.6691, 0.5758, 0.5133], ["O", 0.37, 0.4308, 0.4015], ["Al", 0.5872, 0.2847, 0.4393], ["Al", 0.6039, 0.5523, 0.6794], ["Al", 0.8317, 0.996, 0.303], ["O", 0.3734, 0.447, 0.8308], ["O", 0.6862, 0.3062, 0.2884], ["O", 0.5883, 0.1333, 0.8234], ["O", 0.8587, 0.5082, 0.3504], ["O", 0.2326, 0.863, 0.8184], ["Y", 0.7118, 0.9099, 0.6949], ["Al", 0.3802, 0.6479, 0.3148], ["Al", 0.8862, 0.069, 0.601], ["O", 0.6654, 0.7486, 0.8356], ["O", 0.455, 0.8054, 0.3006], ["Al", 0.2398, 0.4513, 0.3914], ["O", 0.538, 0.9001, 0.6543], ["O", 0.0507, 0.7424, 0.4207], ["O", 0.0884, 0.4412, 0.8259], ["O", 0.0381, 0.37, 0.7213], ["O", 0.7088, 0.0448, 0.2958], ["O", 0.6, 0.8438, 0.5497], ["Al", 0.7792, 0.442, 0.6982], ["O", 0.9517, 0.7772, 0.3459], ["H", 0.8577, 0.3143, 0.2075], ["H", 0.9702, 0.9566, 0.2409], ["H", 0.942, 0.1887, 0.246], ["H", 0.2916, 0.506, 0.2468], ["H", 0.5226, 0.3062, 0.9067], ["H", 0.0219, 0.8063, 0.8796], ["H", 0.0251, 0.0155, 0.8968], ["H", 0.9746, 0.1109, 0.8988]]}, "definitions": "The barrier for holes is the channel's valence edge less the insulator's, and that for electrons is the insulator's conduction edge less the channel's. By our own rule, the glass's valence edge passes over one filled level for every 20 anions, which in oxides usually puts it 0.2 to 0.7 eV under the highest, and with nitrogen can put it further. Its conduction edge passes over up to as many empty levels that are spread over fewer than ten atoms.", "run_times": ["r²SCAN and HSE06 on the channel in our DFT code, 2 runs (3 to 12 atoms): 17 to 235 s each on 16 vCPUs (AMD EPYC, Intel Xeon).", "melt, quench and vibrations of the glass with PET-MAD, 6 runs (115 atoms): 1,015 to 2,264 s each on 4 vCPUs (AMD EPYC, Intel Xeon).", "r²SCAN relaxation of the glass in our DFT code, 6 runs (115 atoms): 102 to 998 s each on 16 vCPUs (AMD EPYC, Intel Xeon).", "levels of the glass in our DFT code, once with HSE06 and twice with dielectric-dependent PBE0, 6 runs (115 atoms): 194 to 282 s each on 16 vCPUs (AMD EPYC, Intel Xeon).", "melt and quench of the film with PET-MAD, 16 runs (172 atoms): 1,478 to 4,420 s each on 4 vCPUs (AMD EPYC, Intel Xeon).", "relaxation of the sheet on the film with PET-MAD and D3, 16 runs (208 atoms): 349 to 1,325 s each on 4 vCPUs (AMD EPYC, Intel Xeon).", "r²SCAN+rVV10 relaxation of the stack in our DFT code, 16 runs (208 atoms): 93 to 242 s each on 16 vCPUs (AMD EPYC, Intel Xeon)."]}